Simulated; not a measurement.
{"formula": "Ca3Hf2NbN6", "space_group": "C2/m", "property": "Bader charges", "method": {"name": "r²SCAN, with Bader's analysis of the density", "program": "our DFT code", "known_error": "In our tests on over 100 crystals, our DFT code's and VASP's mean charges of an element differed by 0.01 e in the median, and by about 0.3 e at most, in perchlorates, where our DFT code's match a calculation with all the electrons."}, "notes": ["A Bader charge is not an oxidation state: in a salt it's usually smaller, and in an alloy it also counts how the atoms share the space.", "Our own script averages the atoms' charges, and gives any maximum of the density on a bond between two like atoms of a non-metal or metalloid to those atoms.", "Electrons between the atoms, as in an electride, count as an atom's unless the density has a maximum there.", "The values leave out spin–orbit coupling."], "structure": {"cell": {"a": 5.613, "b": 9.72, "c": 5.868, "beta": 108.61}, "sites": [["Ca", "2a", 0, 0, 0], ["Ca", "4g", 0, 0.3336, 0], ["Hf", "4h", 0, 0.1666, 0.5], ["Nb", "2d", 0, 0.5, 0.5], ["N", "4i", 0.2437, 0, 0.7128], ["N", "8j", 0.2343, 0.3365, 0.7125]], "relaxed_in": "r²SCAN", "starting_structure": "a calculated one from the Alexandria database"}, "values": {"mean_charges_e": {"Ca": 1.4, "Hf": 2.31, "Nb": 2.28, "N": -1.85}, "mean_basin_volumes_Å3": {"Ca": 11.4, "Hf": 10.8, "Nb": 10.6, "N": 14.2}}, "ground_state": {"method": "r²SCAN", "program": "our DFT code", "energy_above_hull_meV_per_atom": 12, "magnetic_order": "none"}, "notes_on_the_results": {"notes": ["The remaining notes are on the crystal's structure and ground state.", "The ground state's Fermi level lies about 1.0 eV above a gap of about 0.6 eV, with 1 electron between them for every 12 atoms."]}, "run_times": {"this_property": ["Our DFT code, r²SCAN single point with Bader charges (12 atoms, 648 k-points): 18 s on 16 vCPUs (AMD EPYC)."]}}